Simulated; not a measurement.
{"formula": "Sr8RhCu2", "space_group": "C2/m", "property": "orbital make-up of the electronic states", "method": {"name": "r²SCAN+rVV10, with Löwdin's projections of the states", "program": "our DFT code", "known_error": "In our tests on 61 crystals, our DFT code and VASP agreed within 0.05 eV on a centre and 1 point on a share nine times in ten, but another choice of orbitals often changes a share by 10 to 60% of itself, and typically moves a centre by 0.1 eV, or by 0.3 for an early metal's d and 0.7 for a metal's p."}, "notes": ["Our DFT code projects the states on free atoms' orbitals, made orthogonal by Löwdin's method, and our own script averages over energy, so counts and shares are approximate.", "A shell's centre is the mean energy of the middle 80% of its filled states, over all its element's atoms, and its marks are the means around their 10% and 90% points. Its count includes its share of the bonds, so a formally empty shell has one too.", "Energies are from the Fermi level, and states are counted down to −12 eV. A shell may have gaps between its marks, so its centre is a mean and needn't be a level. Weight in a distant band can pull a mark far out, and the centre too.", "Densities of states are of both spins, and are converged to about 5%, except beside narrow peaks and in dips. Those at the Fermi level are averaged over about 0.1 eV, so beside a steep edge they take in its tail.", "The rest of the states lies in shells that aren't named, such as most elements' outer s, or in no orbital, as between the atoms. Most metals' empty p shells aren't projected on, so their neighbours' counts and shares take in part of that weight.", "The empty d shell of Sr is projected on for the shares, and not for the counts.", "The d shell of Sr is wide enough to take in part of the neighbours' states, so its weight at the Fermi level can be too high.", "The remaining notes are on the crystal's structure and ground state.", "r²SCAN+rVV10 can give a metal moments that are too large, or that the real one lacks, and can choose the wrong order."], "caution": "The crystal's structure or ground state is in some doubt; see the notes after the results.", "structure": {"cell": {"a": 14.258, "b": 8.083, "c": 8.006, "beta": 89.95}, "sites": [["Sr", "4i", 0.1963, 0, 0.8838], ["Sr", "4i", 0.2858, 0, 0.3959], ["Sr", "8j", 0.0396, 0.2467, 0.2493], ["Rh", "2a", 0, 0, 0], ["Cu", "4i", 0.0812, 0, 0.5445]], "relaxed_in": "r²SCAN+rVV10", "starting_structure": "a calculated one from the Alexandria database"}, "values": {"filled_shells": {"Rh 4d": {"electrons_per_atom": 9.2, "centre_eV": -1.84, "lower_mark_eV": -2.0, "upper_mark_eV": -1.5}, "Cu 3d": {"electrons_per_atom": 9.9, "centre_eV": -2.87, "lower_mark_eV": -3.3, "upper_mark_eV": -2.4}}, "states_at_the_fermi_level_per_eV_per_atom": 0.57, "mean_states_per_eV_per_atom_in_ranges_from_the_fermi_level": {"−1.5 to 0 eV": 0.6, "−0.3 to 0 eV": 0.59, "0 to 0.3 eV": 0.71, "0 to 1.5 eV": 1.01}, "shares_at_the_fermi_level_percent": {"Sr 4d": 69, "Rh 4d": 2, "Cu 3d": 1, "the rest": 28}, "states_at_the_fermi_level_per_eV_per_atom_of_its_element": {"Sr 4d": 0.54, "Rh 4d": 0.096, "Cu 3d": 0.036}}, "ground_state": {"method": "r²SCAN+rVV10", "program": "our DFT code", "energy_above_hull_meV_per_atom": 85, "magnetic_order": "ferromagnetic", "kind_of_order_is_decided_in_this_method": false}, "notes_on_the_results": {"notes": ["Within 1.5 eV of the Fermi level the density of states, per eV and atom and averaged over about 0.1 eV, is highest (1.14) at +0.65 eV. Within 1.5 eV of the Fermi level it is lowest (0.48) at −1.35 eV.", "The remaining notes are on the crystal's structure and ground state.", "The magnetic order is undecided, since no order with opposed spins was tried."]}, "run_times": {"this_property": ["Our DFT code, r²SCAN+rVV10 single point with density of states, 8 runs (11 atoms, 800-point k-mesh for the density of states, spin-polarised): from 3.7 min (5×5×5 k-mesh) to 15 min (448 k-points) on 16 vCPUs (AMD EPYC), summing to 71 min.", "Of these, the runs added for the analysis of the shells (methods run: r²SCAN+rVV10) used 9.4 vCPU-hours.", "Of these, the runs added for the analysis of the Fermi level (methods run: r²SCAN+rVV10) used 9.7 vCPU-hours.", "A calculation may also rest on runs that weren't added for it."]}}